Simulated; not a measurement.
{"formula": "Zr8CO3", "space_group": "C2/m", "property": "relaxed structure and formation energy", "method": {"name": "r²SCAN", "program": "dft", "known_error": "On compounds other than oxides and halides in our tests, it missed measured formation enthalpies by 0.06 eV per atom and volumes by 1.6% on average. Its competing phases and elements may have used any of our builds. Put on one zero, their energies agreed within 0.13 meV per atom in nine of ten, but about one magnetic run in fifty ended in another state."}, "notes": ["A learned potential took the relaxation's first steps, and DFT finished it. No distortion of lower symmetry was looked for, except any that an order of spins or orbitals brings, so the crystal may be unstable against one.", "The hull is built from a list of measured and predicted phases of these elements, in the same method. Most of those were relaxed by a learned potential and then loosely by DFT, which in a few left the potential's cell as it was.", "In our tests the cohesive energies of 22 transition metals missed by 0.4 eV per atom on average, and a compound carries its elements' errors in proportion.", "The states at the Fermi level are averaged over about 0.1 eV.", "A label such as Zr1 counts that element's sites, in the structure's order.", "The formation energy is relative to ω-Zr (lower in r²SCAN than its usual form), graphite and O₂ molecules.", "Our list of phases has no other structure of this formula, so none was compared."], "values": {"formation_energy_eV_per_atom": -1.619, "energy_above_hull_meV_per_atom": 68, "cohesive_energy_eV_per_atom": 6.76, "band_gap_eV": 0.0, "states_at_fermi_level_per_eV_per_atom": 0.59, "unenhanced_sommerfeld_coefficient_mJ_per_K2_per_mol_of_atoms": 1.39, "density_g_per_cm3": 6.67, "volume_Å3_per_atom": 16.4, "magnetic_order": "none", "dimensions_of_bonding": 3, "is_polar": false, "nearest_neighbours_Å": {"Zr–C": 2.29, "Zr–O": 2.32}, "neighbours": {"Zr1": "1 C at 2.29 Å, 2 O at 2.32 Å and 12 Zr at 3.23 to 3.33 Å", "Zr2": "3 O at 2.34 Å and 12 Zr at 3.15 to 3.30 Å", "Zr3": "1 C at 2.29 Å, 2 O at 2.32 Å and 12 Zr at 3.19 to 3.33 Å", "C": "6 Zr at 2.29 Å [CZr₆ octahedron]", "O1": "6 Zr (4 at 2.32 and 2 at 2.34 Å) [OZr₆ octahedron]", "O2": "6 Zr (4 at 2.32 and 2 at 2.34 Å) [OZr₆ octahedron]"}, "lowest_mixture_of_other_formulas": [{"formula": "Zr3O", "space_group": "R-3c", "share_of_atoms": 0.444, "formation_energy_eV_per_atom": -1.52, "structure_is_from": "the Materials Project"}, {"formula": "Zr6C3O2", "space_group": "C2/m", "share_of_atoms": 0.306, "formation_energy_eV_per_atom": -1.685, "structure_is_from": "Alexandria"}, {"formula": "Zr2O", "space_group": "P-31m", "share_of_atoms": 0.25, "formation_energy_eV_per_atom": -1.985, "structure_is_from": "OQMD"}], "energy_above_that_mixture_meV_per_atom": 68}, "structure": {"cell": {"a": 10.484, "b": 6.582, "c": 7.734, "beta": 132.49}, "sites": [["Zr", "4i", 0.0388, 0, 0.3293], ["Zr", "4i", 0.4631, 0, 0.6664], ["Zr", "8j", 0.2071, 0.2469, 0.1643], ["C", "2a", 0, 0, 0], ["O", "2b", 0, 0.5, 0], ["O", "4f", 0.25, 0.25, 0.5]], "relaxed_in": "r²SCAN", "before_relaxation": {"source": "a calculated one from the Alexandria database", "space_group": "C2/m", "cell": {"a": 10.517, "b": 6.623, "c": 7.773, "beta": 132.47}, "sites": [["Zr", "4i", 0.0387, 0, 0.3281], ["Zr", "4i", 0.4626, 0, 0.666], ["Zr", "8j", 0.2072, 0.2461, 0.1641], ["C", "2a", 0, 0, 0], ["O", "2b", 0, 0.5, 0], ["O", "4f", 0.25, 0.25, 0.5]]}}, "notes_on_the_results": {"notes": ["Through their 1 C and 2 O, Zr1 and Zr3 each share edges with 3 Zr, and corners with 9 Zr (Zr–C/O–Zr 90 to 180°). Through its 3 O, Zr2 shares edges with 3 Zr, and corners with 9 Zr (Zr–O–Zr 90 to 180°).", "No lower state came from starting with parallel spins."]}, "run_times": {"relaxation_and_ground_state": ["The learned potential PET-MAD, first guess at the structure, which DFT may not use (12 atoms): 12 s on 4 vCPUs (Intel Xeon).", "r²SCAN single point, 5 runs (12 atoms): from 19 s (180 k-points, spin-polarised, light settings) to 38 s (45 k-points, spin-polarised) on 4 vCPUs, summing to 2.1 min.", "r²SCAN relaxation (12 atoms, 192 k-points, 5 steps): 43 s on 4 vCPUs (Intel Xeon Platinum 8488C).", "r²SCAN single point with band energies (12 atoms, 245 k-points, bands at 326 k-points): 50 s on 4 vCPUs (Intel Xeon Platinum 8488C).", "Together these used 16 vCPU-minutes."]}}